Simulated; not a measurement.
{"property": "core-level binding energies and their shifts (XPS)", "surface": "bare Ni(111)", "species": "What this step leaves on the surface.", "step": "Dissociative adsorption, on bare Ni(111): SiH₄ dissociates at its bond to H", "equation": "SiH₄ → SiH₃* + H*", "notation": "A star marks what is bound to the surface.", "molecules": ["SiH₄, silane"], "structure_from": "r²SCAN+rVV10 in our DFT code relaxed it, after a search with a learned potential. In that functional the step's energy is -2.45 eV, where a negative one is downhill. That doesn't show that the step occurs, and the product may have lower forms.", "series": ["Core levels after a step on several surfaces: SiH₄ dissociates at its bond to H, changing the surface"], "slab": "The slab was cut from the bulk crystal, with 4 atomic layers. The lowest 2 are held at the bulk's places. Here its cell has 64 Ni, Si and 4 H in all, on 0.83 nm², which makes 1.20 of the added species per nm².", "definition": "A binding energy is the energy that takes one electron out of that atom's core shell, with the other electrons relaxed and the nuclei held, as in the main line of an X-ray photoelectron spectrum (XPS). It counts from the Fermi level. For a shift from a gas, the clean face's work function is added. A shift is this line less the other, so that a positive one is a higher binding energy. Its initial-state part is the change in the depth of the shell's Kohn–Sham level without a hole, and its final-state part is the rest, which is negative where the hole is better screened. Satellites, multiplets and vibrations are left out.", "method": "Plane-wave PAW DFT in VASP 6.6.1, in r²SCAN, RPBE and PBEsol, all on that one structure, with a cutoff of 450 eV, real-space projectors, Gaussian smearing of 0.15 eV, a shifted 3×3 mesh, and the Coulomb kernel cut off across the vacuum. The PAW files are Ni, Si_GW and H. Each energy is the difference of two self-consistent total energies, with and without the hole (ΔSCF). The hole is spherical and has no spin, and the rest of the core is frozen. The runs are spin-polarised, with a free moment. The electron goes to the Fermi level. Our own classical correction, for a charge and its mirror image with the calculated dipole, takes out the repulsion of the hole's periodic images. Charges are Bader's, from critic2, and count the hole's own. They're only a rough guide to a shift, since a hole makes its atom's basin swell, and the border between two atoms of one element moves easily. So a species' gain of Bader electrons overstates what the hole draws from the slab, most of all where its atom is bonded to the surface. A bond here is a distance within about 0.4 Å of the sum of two covalent radii. For H that is 0.3 Å, so a line's fragment may be named without an H that bridges to the surface.", "scale": "The calculation gives only differences, so each functional is made to match one measured line of each element, which no shift depends on: Si 2p3/2 at 107.1 eV in SiH4 gas (our estimate from the 107.3 eV that Ozaki et al., 2016 give for Si 2p, which we take for the doublet's centre); Ni 2p3/2 at 852.8 eV from the Fermi level in NiAl (as given by Hsu et al., 1988).", "known_errors": "Our lab check was on faces of metals, clean and with atoms or small molecules. r²SCAN missed 19 measured shifts of the substrate's own top atoms by 0.07 eV on average, or 20% of their mean size (RPBE by 0.06 eV and PBEsol by 0.06 eV), and by 0.1 at most, and had the right sign in 15 of the 15 of 0.2 eV or more. It missed 34 binding energies by 0.20 eV on average, or 0.05% (RPBE by 0.26 eV and PBEsol by 0.27 eV), and by 0.7 at most. In a change of those from one species or surface to another it missed by 0.29 eV, or 23% of the changes' mean size. That met our own marks. It had no case like this one, with such a species on this sort of substrate, so these values' errors may be larger. The scale of Ni is set in a metallic crystal, and carries over to other materials less well. On such scales r²SCAN's binding energies of gases were off from measurements by -0.1 to +0.1 eV for Sn, -1.2 to -0.3 eV for Ti, -1.1 to -0.3 eV for Cr, +0.3 to +0.4 eV for Fe and +0.2 to +0.9 eV for Co (at most 0.3%), and no other element was tested. A distance between such a line and another element's has that error too, and shifts between like compounds should be surer. On the molecules by which we chose the PAW files, r²SCAN's shifts differed on average from those of all-electron PySCF, whose whole core relaxes, by 0.18 eV for Si (7%; 6 molecules; 0.11 eV in the final-state part alone) and 0.08 eV for Ni (8%; 3 molecules; 0.23 eV in the final-state part alone). In tests on Al, Cu or Ru, a line moved by 0.02 eV on average and 0.07 at most with the holes twice as far apart, at the same coverage (6 holes, in PBEsol); by 0.01 eV on average and 0.02 at most with a finer k-mesh (6 holes, in PBEsol); by 0.04 eV on average and 0.14 at most with a cutoff of 600 eV and exact projectors (6 holes, in r²SCAN). At the top of a tall species the holes' distance moved one by 0.11 eV. No thicker slab of a metal was tested. No shift of a surface species from a free molecule was checked against measurements, and such a one also has the error of the face's vacuum level. The lines are for this coverage, and include the field of the species in the other cells. In three PBEsol tests outside metals, a quarter of the coverage moved a line by 0.14 to 0.37 eV, or 14 to 27% of the species' change to the vacuum level. A line also depends on its structure: bonds 0.02 Å shorter moved one molecule's Hf 4f by 0.22 eV.", "substrate": {"about": "Its own lines are of a hole in a supercell of 27 atoms of the bulk crystal, at the slab's calculated lattice. The scales' crystals have lattices of their own, so even a pure metal's line can differ a little from the one that sets its scale.", "binding_energy_eV": {"Ni 2p3/2": {"r²SCAN": 852.14, "RPBE": 852.08, "PBEsol": 852.1}}, "clean_face's_work_function_eV": {"r²SCAN": 4.94, "RPBE": 4.91, "PBEsol": 5.32}, "work_function_with_the_species_in_r²SCAN_eV": 4.66}, "lines": [{"line": "Si 2p3/2", "atom": "Si1", "which_is": "Si in SiH3, bonded to 3 H, and to 3 Ni of the surface", "atoms_like_it_with_itself": 1, "bond_lengths_ang": {"H": [1.48, 1.7, 1.71], "surface Ni": [2.18, 2.21, 2.21]}, "height_over_the_clean_face's_outermost_heavy_atom_ang": 1.7, "binding_energy_eV": {"r²SCAN": 99.76, "RPBE": 99.77, "PBEsol": 99.8}, "shifts": [{"from": "free SiH4's Si bonded to 4 H", "eV": {"r²SCAN": -2.4, "RPBE": -2.43, "PBEsol": -1.98}, "initial-state_part_in_r²SCAN_eV": 1.38, "final-state_part_in_r²SCAN_eV": -3.78}], "in_r²SCAN": {"bader_charge_without_and_with_the_hole_e": [1.82, 0.56], "species'_gain_of_bader_electrons_with_the_hole": 1.33, "correction_for_the_hole's_images_already_included_eV": -0.01}}, {"line": "Ni 2p3/2", "atom": "Ni2", "which_is": "surface Ni bonded to H and 9 Ni, and to Si of the species", "atoms_like_it_with_itself": 3, "bond_lengths_ang": {"H": [1.57], "Ni": "2.41 to 2.59", "species Si": [2.21]}, "height_over_the_clean_face's_outermost_heavy_atom_ang": 0.1, "doubt": "The atom has a moment, so its measured line is split by the hole's spin, and this is only about the mean of those parts.", "binding_energy_eV": {"r²SCAN": 852.58, "RPBE": 852.52, "PBEsol": 852.54}, "shifts": [{"from": "the substrate's own line", "eV": {"r²SCAN": 0.43, "RPBE": 0.44, "PBEsol": 0.43}, "initial-state_part_in_r²SCAN_eV": 0.03, "final-state_part_in_r²SCAN_eV": 0.4}], "in_r²SCAN": {"bader_charge_without_and_with_the_hole_e": [-0.09, 0.13], "moment_without_and_with_the_hole_muB": [0.44, -0.03], "range_of_the_like_atoms'_initial-state_shifts_from_this_one_eV": [-0.16, 0.0], "correction_for_the_hole's_images_already_included_eV": 0.0}}, {"line": "Ni 2p3/2", "atom": "Ni3", "which_is": "surface Ni bonded to H and 9 Ni", "atoms_like_it_with_itself": 2, "bond_lengths_ang": {"H": [1.72], "Ni": "2.40 to 2.48"}, "height_over_the_clean_face's_outermost_heavy_atom_ang": 0.0, "doubt": "The atom has a moment, so its measured line is split by the hole's spin, and this is only about the mean of those parts.", "binding_energy_eV": {"r²SCAN": 851.92, "RPBE": 851.86, "PBEsol": 851.88}, "shifts": [{"from": "the substrate's own line", "eV": {"r²SCAN": -0.22, "RPBE": -0.21, "PBEsol": -0.22}, "initial-state_part_in_r²SCAN_eV": -0.36, "final-state_part_in_r²SCAN_eV": 0.14}], "in_r²SCAN": {"bader_charge_without_and_with_the_hole_e": [0.03, 0.19], "moment_without_and_with_the_hole_muB": [0.65, -0.03], "correction_for_the_hole's_images_already_included_eV": 0.0}}], "agreement_of_the_functionals": {"shifts_whose_sign_they_agree_on": 3, "shifts_whose_sign_they_disagree_on": 0, "their_mean_span": "0.16 eV, or 15% of the shifts' mean size"}, "clean_face's_top_atoms'_binding_energies_in_r²SCAN_eV": ["Ni bonded to 9 Ni, 0.0 Å deep: 851.83", "Ni bonded to 12 Ni, 2.0 Å deep: 852.06"], "structure": {"about": "In Å, with z along the outward normal. The atoms with lines are numbered, and the rest of the species and the slab's nearest atoms follow.", "cell_ang": [[9.801, 0.0, 0.0], [-4.901, 8.488, 0.0], [0.0, 0.0, 20.0]], "atoms": ["Si1 0.00 0.00 0.00", "Ni2 -1.29 -0.78 -1.62", "Ni3 -1.24 3.53 -1.69", "H -0.01 0.23 1.46", "H 1.33 -1.06 -0.07", "H -1.33 -1.07 -0.07", "Ni 1.30 -0.78 -1.62", "H 0.00 2.80 -0.74", "Ni 0.00 1.43 -1.64", "Ni -2.43 5.61 -1.71", "Ni -2.46 -2.88 -1.71", "Ni -3.70 -0.74 -1.70", "Ni -2.44 4.21 -3.69", "Ni -3.68 3.50 -1.71", "Ni 0.00 4.20 -3.69", "Ni 0.00 5.64 -1.70", "Ni -1.22 2.09 -3.69", "Ni -1.22 -2.14 -3.68", "Ni -2.43 -0.03 -3.67", "Ni -2.48 1.39 -1.71", "Ni 1.24 3.53 -1.69", "Ni 0.00 -2.91 -1.72", "Ni 0.00 -0.02 -3.65", "Ni -6.09 -0.74 -1.71", "Ni 2.48 1.39 -1.71", "Ni -3.67 -2.15 -3.69", "Ni -1.23 6.33 -3.69", "Ni -3.67 2.09 -3.69", "Ni 1.22 2.09 -3.69", "Ni 1.22 -2.14 -3.68"]}, "run_times": ["the ground state of a slab in VASP, in PBEsol and then RPBE and then r²SCAN (69 atoms): 3,669 s on 16 vCPUs (Intel Xeon).", "a core hole of a slab in VASP, in PBEsol and then RPBE and then r²SCAN, 3 runs (69 atoms): 5,678 to 7,410 s each on 16 vCPUs (AMD EPYC, Intel Xeon)."]}